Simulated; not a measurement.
{"formula": "Na6MnSe4", "space_group": "P6_3mc", "property": "refractive index and optical absorption", "method": {"name": "r²SCAN+rVV10 by independent particles, moved to HSE06's gap, without excitons, local fields, phonons or spin–orbit coupling", "program": "dft", "known_error": "We have no test on magnets, and in our tests on 54 other crystals with direct gaps over 1.2 eV, it missed the refractive index measured below the gap by 3% on average."}, "notes": ["In a magnet one shift for all transitions is crude, and those within an ion's own shell, which colour many such crystals, are missing.", "The onsets share the error of HSE06's gap. In our tests on eight chalcogenides of divalent manganese, HSE06 missed the measured gap by 0.3 eV on average, and was about 1 eV too narrow in the one oxide.", "The remaining notes are on the crystal's structure and ground state.", "Without a U, the gap in r²SCAN+rVV10 of a compound with moments on an open d shell can be several times too narrow.", "r²SCAN+rVV10 can choose the wrong magnetic order, or give one to a crystal that really has none."], "caution": "Some of these results are doubtful; see the notes after them.", "values": {"refractive_index_at_long_wavelengths": 2.04, "electronic_permittivity": 4.17, "refractive_index_at_589_nm": 2.16, "birefringence_at_long_wavelengths": 0.008, "birefringence_at_589_nm": 0.007, "abbe_number": null, "onset_of_direct_absorption_at_1_per_μm_eV": 2.71, "onset_above_band_gap_eV": 0.09, "onset_of_direct_absorption_at_10_per_μm_eV": 3.76, "direct_absorption_at_589_nm_per_μm": 0, "efficiency_of_an_ideal_solar_cell_0.5_μm_thick_by_direct_absorption_percent": 8.6}, "structure": {"cell": {"a": 9.307, "c": 7.145}, "sites": [["Na", "6c", 0.1475, 0.8525, 0], ["Na", "6c", 0.4701, 0.5299, 0.33], ["Mn", "2b", "1/3", "2/3", 0.7102], ["Se", "2b", "1/3", "2/3", 0.0637], ["Se", "6c", 0.1849, 0.8151, 0.6014]], "relaxed_in": "r²SCAN+rVV10", "starting_structure": "a measured one from the Crystallography Open Database"}, "ground_state": {"method": "r²SCAN+rVV10", "program": "dft", "energy_above_hull_meV_per_atom": 0, "magnetic_order": "antiferromagnetic"}, "notes_on_the_results": {"notes": ["Every transition is moved up by 0.56 eV, which makes the least direct gap 2.62 eV, as in HSE06. That is also its band gap.", "The transition across r²SCAN+rVV10's least direct gap is allowed: its Kane energy 2|p|²/m is 1.3 eV, as a mean over polarisations (0.10 across c and 3.8 along c). Another strong transition lies only 0.09 eV higher, and isn't counted.", "Some polarisation reaches 1 per μm at 2.64 eV, and at 2.83 eV all of them do, a spread of 0.19 eV. By axis, it is first reached at 2.76 eV across c and 2.64 eV along c.", "Up to 10 eV, the mean ε₂, smoothed, has peaks of 4.7 at 5.1 eV, 6.0 at 6.8 eV and 5.4 at 7.5 eV.", "The mean index rises by 0.1263 from 656 to 486 nm, for an Abbe number of 9.2, which doesn't count, since the crystal absorbs at or near those wavelengths.", "Sunlight (AM1.5G) offers 4.8 mA/cm² above the band gap of 2.62 eV, of which a film 500 nm thick on a mirror, with no reflection at its front, absorbs 4.0. With only the radiative loss of a perfect absorber with that gap, a film's efficiency would be 8.6%.", "The order of its spins splits polarisations that the given structure makes alike, so the spread of the onsets is unsure, and the birefringence may owe something to that order."]}, "run_times": {"this_property": ["HSE06 single point with band energies (44 atoms, 4 k-points, bands at 1 k-point, spin-polarised): 27 min on 32 vCPUs (Intel Xeon).", "r²SCAN+rVV10 single point with independent-particle optics, 2 runs (44 atoms, 48 k-points, spin-polarised): 2.5 min (1 k-point for the optics, 95 empty bands) and 2.9 h (215 empty bands) on 16 vCPUs (AMD EPYC).", "Together these used 61 vCPU-hours."]}}